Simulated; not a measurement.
{"formula": "BaCaMgSbAs", "space_group": "Cmc2_1", "property": "surface energy and band edges", "of": {"face": "(1 0 0)", "termination": "BaCaMgSbAs, with BaCaMgSbAs at 2.30 Å beneath it as cut"}, "method": {"name": "r²SCAN+rVV10 on a slab, with HSE06 for the band edges that are marked so", "program": "dft", "known_error": "In our tests on ten faces, ionisation energies were on average 0.4 eV off in HSE06 and 0.8 in r²SCAN, and up to 1.1 and 1.7 too low (MgO), and seven faces' affinities 0.3 and 0.4 eV off on average, and up to 0.9 and 1.2; the surface energy is untested."}, "notes": ["The cut breaks 6.0 Ca–As (3.06 to 3.15 Å), 3.0 Ba–As (3.44 Å), 3.0 Ba–Sb (3.51 Å) and 3.0 Mg–Sb (2.80 Å) bonds per nm², for the two new faces together.", "The slab is bare and stoichiometric. A learned potential (PET-OMat) chose its cut and starting positions, from which r²SCAN+rVV10 relaxed it, with its middle held. A reconstruction may have been missed.", "The values leave out spin–orbit coupling.", "The remaining notes are on the crystal's structure and ground state.", "Without spin–orbit coupling, a narrow gap in r²SCAN+rVV10 of a compound of Sb, Te, Hg or Tl can be too wide as well as too narrow."], "values": {"surface_energy_J_per_m2": 0.88, "ionisation_energy_eV": 3.83, "electron_affinity_eV": 2.95, "ionisation_energy_hse06_eV": 3.92, "electron_affinity_hse06_eV": 2.8, "gap_at_face_eV": 0.89, "tensile_surface_stress_averaged_over_directions_N_per_m": 0.0, "outer_atoms_move_out_from_slab_middle_A": {"Ca": -0.29, "Sb": 0.32, "Ba": -0.04, "Mg": -0.07, "As": -0.35}}, "structure": {"cell": {"a": 4.596, "b": 18.399, "c": 7.204}, "sites": [["Ba", "4a", 0, 0.1913, 0], ["Ca", "4a", 0, 0.0203, 0.2775], ["Mg", "4a", 0, 0.4113, 0.117], ["Sb", "4a", 0, 0.1648, 0.511], ["As", "4a", 0, 0.4478, 0.4893]], "relaxed_in": "r²SCAN+rVV10", "starting_structure": "a calculated one from the Open Quantum Materials Database", "slab": {"atoms": 80, "thickness_A": 18.4, "surface_cell": {"a": 7.2, "b": 18.4, "gamma": 90.0}}}, "ground_state": {"method": "r²SCAN+rVV10", "program": "dft", "energy_above_hull_meV_per_atom": 8, "magnetic_order": "none"}, "run_times": {"this_property": ["The learned potential PET-OMat, first guess at the structure, which DFT may not use (10 atoms): 9 s on 4 vCPUs (AMD EPYC).", "The learned potential PET-OMat, screening and relaxations of candidate slabs, 4 runs (at most 128 atoms): from 26 s (1 face) to 3.6 min (13 faces) on 16 vCPUs (AMD EPYC), summing to 6.3 min.", "r²SCAN+rVV10 relaxation in a fixed cell, 4 runs (cell with vacuum): from 24 s (20 atoms, 20 k-points, 4 steps) to 7.9 min (80 atoms, 8 k-points, 7 steps) on 16 vCPUs (Intel Xeon), summing to 10 min.", "r²SCAN+rVV10 single point, 15 runs: from 16 s (20 atoms, 28 k-points, cell with vacuum) to 9.8 min (80 atoms, 30 k-points, cell with vacuum) on 16 vCPUs (Intel Xeon), summing to 30 min.", "r²SCAN+rVV10 single point, 5 runs: from 21 s (10 atoms, 126 k-points) to 55 s (10 atoms, 120 k-points) on 4 vCPUs (Intel Xeon), summing to 3.5 min.", "r²SCAN+rVV10 single point with band energies, 2 runs (cell with vacuum): 89 s (30 atoms, 28 k-points, bands at 22 k-points) and 4.4 min (80 atoms, 8 k-points, bands at 10 k-points) on 16 vCPUs (Intel Xeon).", "r²SCAN+rVV10 single point with band energies, 2 runs (10 atoms, bands at 1 k-point): 9 s (48 k-points) and 13 s (80 k-points) on 4 vCPUs (Intel Xeon).", "HSE06 single point with band energies (10 atoms, 48 k-points, bands at 2 k-points): 32 s on 16 vCPUs (AMD EPYC).", "HSE06 single point, 2 runs (cell with vacuum): 84 s (20 atoms, 12 k-points) and 5.3 min (50 atoms, 3 k-points) on 16 vCPUs (Intel Xeon).", "Together these used 16 vCPU-hours.", "These runs were for 5 cuts of its faces together."]}}